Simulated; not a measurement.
{"formula": "CrTe2", "space_group": "P-3m1", "property": "relaxed structure and ground state", "method": {"name": "PBE", "program": "dft", "in_general": "The crystal is relaxed with density functional theory in a plane-wave PAW code, using PBE, a GGA functional, with spin. DFT starts from a learned potential's guess (PET-MAD or PET-OMat) where that lies near the starting structure, and from the starting structure too where the guess goes far. A few collinear magnetic orders are tried wherever a moment survives, and the relaxation keeps the starting symmetry unless such an order lowers it. All this is at 0 K, for perfectly ordered crystals, without zero-point energy, spin–orbit coupling, a Hubbard U or long-range dispersion forces.", "caveats": ["The ground state's runs didn't search the filling of the open d or f shell, so a state of lower energy, perhaps with a gap, may have been missed."]}, "values": {"volume_Å3_per_atom": 26.3, "density_g_per_cm3": 6.46, "formation_energy_eV_per_atom": -0.186, "band_gap_eV": 0.0, "magnetic_order": "ferromagnetic", "net_spin_moment_μB_per_formula_unit": 2.46, "largest_atomic_spin_moment_μB": 2.7}, "structure": {"cell": {"a": 3.83, "c": 6.21}, "sites": [["Cr", "1a", 0, 0, 0], ["Te", "2d", "1/3", "2/3", 0.2493]], "relaxed_in": "PBE", "starting_structure": "a calculated one from the Materials Project", "before_relaxation": {"space_group": "P-3m1", "cell": {"a": 3.863, "c": 6.2}, "sites": [["Cr", "1a", 0, 0, 0], ["Te", "2d", "1/3", "2/3", 0.2479]]}}, "notes_on_the_results": {"notes": ["Relaxed CrTe₂: space group P-3m1, 3 atoms in the primitive cell, 26.30 Å³ per atom, 6.46 g/cm³", "Neighbours: Cr has 6 Te at 2.70 Å [CrTe₆ octahedron]. Te has 3 Cr at 2.70 Å. The shortest Cr–Cr distance is 3.83 Å.", "The strongest bonds, judged by their lengths, form layers, and the shortest contact between those is Te–Te at 3.82 Å.", "Formation energy: −0.186 eV per atom, from antiferromagnetic bcc Cr (space group Im-3m) and trigonal Te (space group P3_121).", "Magnetism: ferromagnetic, with a net moment of 2.46 μB per formula unit (μ₀M = 0.363 T). The moments within atomic spheres, whose radii are about 0.4 of each atom's shortest bond and so grow with it, are Cr 2.70, Te −0.15 μB.", "This is the lowest state found from eight collinear starts. On the structure relaxed from parallel spins, rougher runs with fewer k-points give the states these energies in meV per Cr, by the share of Cr–Cr pairs that are opposed: parallel, 0; none at 3.83 Å, all at 6.21 Å and none at 6.63 Å, +15.6; 1/3 at 3.83 Å, none at 6.21 Å and 2/3 at 6.63 Å, +53; 2/3 at 3.83 Å, none at 6.21 Å and 1/3 at 6.63 Å, +70. With each relaxed and with the full k-points, the best other state lies 13.8 meV per Cr higher. The list leaves out further states, from +72 up.", "Band gap (PBE): none, so it is a metal. The density of states at the Fermi level, averaged over about 0.1 eV, is 0.51 per eV per atom. Its spin polarisation is 45%, in favour of the majority spin."]}, "run_times": {"this_calculation": ["PBE single point, 7 runs: from 3 s (3 atoms, 450 k-points, light settings) to 10 s (6 atoms, 288 k-points, spin-polarised, light settings) on 4 vCPUs (AMD EPYC), summing to 39 s.", "PBE single point, 3 runs (12 atoms, 144 k-points, spin-polarised, light settings): 5 to 10 s each on 16 vCPUs (AMD EPYC), summing to 21 s.", "PBE relaxation (3 atoms, 576 k-points, spin-polarised, 6 steps): 12 s on 4 vCPUs (AMD EPYC).", "PBE relaxation, 6 runs (spin-polarised): from 9 s (3 atoms, 3,179 k-points, 5 steps) to 24 s (6 atoms, 512 k-points, 6 steps) on 16 vCPUs (AMD EPYC), summing to 84 s.", "PBE single point with band energies (3 atoms, 3,468 k-points, bands at 349 k-points, spin-polarised): 15 s on 4 vCPUs (AMD EPYC).", "Together these used 32 vCPU-minutes."]}}